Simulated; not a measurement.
{"formula": "TlAgPu2Br8", "space_group": "P2/m", "property": "band gap", "method": {"name": "HSE06, without phonons or spin–orbit coupling", "program": "dft", "known_error": "We have no test on such magnets, and in our tests on four magnetic dioxides of actinides HSE06 missed the measured gap by 0.3 eV on average."}, "notes": ["Whether the gap is direct is judged in the zone of the magnetic cell, which is twice as large as the crystal's primitive cell and folds its bands.", "Spin–orbit coupling, which is left out, splits a partly filled f shell, and may change this gap markedly.", "The remaining notes are on the crystal's structure and ground state.", "A partly filled 5f shell has several states in r²SCAN, and a calculation can end in one that is up to 0.1 eV per atom above the lowest, with another gap and another ranking of the magnetic orders.", "r²SCAN puts the filled 5f levels of plutonium too high and the empty ones too low, so the real gap may be much wider than r²SCAN's, as it was by 1.5 to 2 eV in our tests of three dioxides.", "r²SCAN+rVV10 can choose the wrong magnetic order, or give one to a crystal that really has none."], "caution": "The crystal's structure or ground state is in some doubt; see the notes after the results.", "structure": {"cell": {"a": 6.727, "b": 8.904, "c": 6.9, "beta": 93.57}, "sites": [["Tl", "1a", 0, 0, 0], ["Ag", "1b", 0, 0.5, 0], ["Pu", "2l", 0.5, 0.2581, 0.5], ["Br", "2m", 0.2673, 0, 0.6211], ["Br", "2n", 0.2586, 0.5, 0.6448], ["Br", "4o", 0.26, 0.2788, 0.1513]], "relaxed_in": "r²SCAN+rVV10", "starting_structure": "a calculated one from the Alexandria database"}, "values": {"band_gap_eV": 2.86, "gap_type": "direct", "least_direct_gap_eV": 2.86, "band_gap_with_spin_orbit_eV": null}, "ground_state": {"method": "r²SCAN+rVV10", "program": "dft", "energy_above_hull_meV_per_atom": 81, "band_gap_eV": 1.06, "band_gap_with_spin_orbit_eV": 0.88, "magnetic_order": "antiferromagnetic"}, "notes_on_the_results": {"notes": ["HSE06 with spin–orbit coupling isn't set up here for magnets. The change that the coupling makes in r²SCAN+rVV10 would leave a gap of 2.68 eV, but what it does to this partly filled shell there needn't hold in HSE06.", "The remaining notes are on the crystal's structure and ground state.", "The ground state's moments on plutonium are the spins alone, without the orbital moments that spin–orbit coupling brings. The real moments on plutonium, and their order, may be quite different, or they may vanish."]}, "run_times": {"this_property": ["HSE06 single point with band energies, 2 runs (24 atoms, 12 k-points, bands at 8 k-points, spin-polarised): 17 to 58 min each on 32 vCPUs (Intel Xeon).", "PBEsol+U single point, 2 runs (24 atoms, 4 k-points, spin-polarised): 34 to 50 s each on 4 vCPUs (Intel Xeon).", "PBEsol+U search for the lowest filling of the orbitals (24 atoms, 4 k-points, spin-polarised, light settings): 8.8 min on 4 vCPUs (Intel Xeon).", "Together these used 40 vCPU-hours."]}}